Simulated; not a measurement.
{"material": "amorphous Al₅₇Si₂₀B₁₆Sr₇ oxide", "nominal_atomic_percent": {"Al": 22.22, "B": 6.24, "O": 61.01, "Si": 7.8, "Sr": 2.73}, "how_its_cells_were_made": "The learned potential PET-MAD-S 1.6 cooled 6 melts of about 100 atoms (starting temperature 3700 to 4500 K) at 100 to 120 K/ps, with its pressure corrected to DFT's, to 45% of their starting temperature, and then to 300 K in a few ps. VASP, in r²SCAN+rVV10 without spin, then relaxed each glass's atoms and volume at 0 K. Springs kept the hot anions from pairing. So fast a quench leaves more disorder than a real glass has, and the composition may really crystallise or unmix.", "cell": "Number 4 of 6. One cell's values scatter about the glass's.", "atoms_in_the_cell": {"Al": 22, "B": 6, "O": 59, "Si": 7, "Sr": 3}, "structure": {"method": "A learned potential's quench, last relaxed in r²SCAN+rVV10 by our DFT code.", "cubic_cell_side_angstrom": 10.334, "positions_angstrom": {"Al": [[2.55, 4.9, 3.52], [0.08, 4.34, 8.13], [9.1, 1.86, 7.15], [8.49, 4.6, 5.99], [0.37, 9.88, 2.28], [1.94, 7.85, 3.8], [8.14, 5.22, 1.65], [1.4, 1.32, 3.82], [5.66, 9.34, 3.77], [7.13, 6.28, 4.02], [9.54, 7.64, 1.9], [2.44, 0.46, 0.72], [0.24, 9.86, 5.67], [4.13, 2.07, 4.48], [0.06, 1.6, 9.91], [5.13, 1.26, 2.02], [5.27, 4.31, 2.25], [8.47, 9.77, 0.17], [1.94, 0.99, 7.15], [1.77, 7.95, 6.93], [0.93, 9.49, 9.15], [5.56, 4.33, 6.61]], "B": [[0.43, 6.02, 5.27], [7.56, 2.05, 0.57], [8.01, 8.74, 5.14], [3.35, 8.04, 10.32], [4.48, 6.94, 3.13], [4.37, 1.78, 7.15]], "O": [[3.06, 2.56, 7.35], [5.76, 7.34, 3.36], [4.18, 5.56, 3.03], [5.84, 9.46, 7.62], [3.92, 1.34, 0.73], [2.59, 1.32, 5.03], [1.59, 6.14, 4.35], [9.69, 5.31, 4.89], [1.01, 7.65, 8.72], [10.19, 6.81, 0.52], [4.72, 8.06, 0.01], [0.55, 6.76, 6.39], [7.75, 0.95, 7.74], [5.65, 9.68, 1.89], [1.77, 4.59, 2.02], [6.07, 4.51, 8.26], [4.49, 2.9, 2.88], [0.26, 1.22, 6.38], [4.82, 8.91, 5.24], [9.38, 4.04, 1.65], [0.64, 0.05, 0.55], [1.03, 2.6, 0.66], [7.38, 8.29, 0.19], [3.47, 8.09, 7.33], [2.69, 6.84, 0.15], [7.69, 7.42, 5.28], [7.5, 5.45, 0.05], [7.26, 2.91, 9.91], [0.73, 8.17, 2.63], [1.22, 9.6, 7.33], [5.14, 0.76, 3.76], [2.93, 3.75, 4.78], [3.75, 0.41, 6.96], [3.91, 4.96, 6.78], [6.8, 1.91, 1.7], [5.03, 2.53, 6.03], [6.83, 4.79, 2.82], [9.47, 9.55, 9.1], [3.49, 7.83, 3.04], [2.04, 0.35, 2.48], [6.78, 5.03, 5.49], [1.6, 1.02, 8.99], [8.43, 6.62, 2.7], [5.2, 4.3, 0.49], [9.87, 2.68, 8.56], [7.37, 9.59, 4.27], [2.64, 9.2, 10.15], [8.46, 2.87, 5.89], [1.11, 5.04, 9.37], [9.05, 9.34, 1.79], [1.22, 4.18, 6.8], [6.45, 0.07, 9.92], [9.01, 9.19, 5.98], [5.21, 1.7, 8.28], [8.72, 1.28, 0.41], [10.33, 0.21, 3.95], [0.49, 2.69, 3.28], [1.62, 8.76, 5.2], [8.97, 5.12, 7.59]], "Si": [[1.15, 6.55, 9.93], [6.5, 4.35, 9.78], [4.46, 9.21, 6.74], [2.73, 3.95, 6.4], [6.35, 0.53, 8.33], [0.54, 3.53, 1.91], [5.97, 9.0, 0.44]], "Sr": [[8.21, 1.61, 3.8], [8.56, 7.53, 7.91], [3.13, 3.43, 9.87]]}}, "density": {"method": "The volume that VASP's r²SCAN+rVV10 gave after the learned potential's quench.", "known_error": "It was 4% from the measured density (root mean square) in 45 oxide glasses and dense films.", "g_per_cm3": 3.1}, "thermal_conductivity": {"method": "Calculated by the harmonic theory of Allen and Feldman, in r²SCAN+rVV10 without spin, by our plane-wave PAW DFT code. That relaxed the cell's atoms again at its volume, to 0.003 eV/Å, and found its force constants by perturbation theory, at 500 eV and Γ. They were interpolated to 4×4×4 wavevectors, with the long-ranged forces of the Born charges. A mode's diffusivity sums its couplings to the others by the heat flux, and we gave that sum's delta function a Gaussian's standard deviation of 1.6 meV, which is four spacings of the lower half of the modes. The modes have Bose–Einstein statistics, and the structure is frozen at every temperature. Anharmonicity, the long free paths of sound waves, any electrons' heat and a film's interfaces are left out.", "known_error": "It usually reads low, and it failed its check on films. For about 55 bulk oxide glasses at room temperature, it gave a median 0.8 of the measured value, and 0.65 to 1.1 for eight in ten. About a quarter of those were measured as diffusivities, which we multiplied by our own heat capacities. For 19 oxide and nitride films the median was 0.8 too, but that range was 0.5 to 1.6, and it predicted the changes between one laboratory's films no better than assuming none. In–Zn and In–Ga–Zn oxides read 0.45 to 0.75, and no oxide of Hf or Zr could be checked. Other temperatures are nearly unchecked, and the cold values can be much lower still, as Si₃N₄'s was at 100 K.", "at_300_k_w_per_m_k": 1.06, "along_x_y_and_z_at_300_k_w_per_m_k": [1.18, 0.966, 1.04], "by_temperature_w_per_m_k": {"100 K": 0.458, "150 K": 0.681, "200 K": 0.848, "250 K": 0.971, "300 K": 1.06, "400 K": 1.18, "500 K": 1.25, "600 K": 1.3}}, "dielectric_response": {"method": "Perturbation theory in r²SCAN+rVV10 by our DFT code, on a shifted 2×2×2 mesh, with the ions' part from the harmonic modes at Γ. One soft mode can dominate that part in a cell.", "known_error": "These weren't themselves checked against measurements. In 356 oxide cells both constants were a median 2% above those of a method in VASP, whose static constant erred by about 25% against measured oxides. That one was 1.6 to 1.8 times too high for five of nine films with much La or Zr, and only 0.4 to 0.6 of the four highest measured constants, those of Nb₂O₅, SrTa₂O₆, LaLuO₃ and a bismuth borate.", "electronic_dielectric_constant": 2.68, "static_dielectric_constant": 8.01, "mean_born_charges_e": {"Al": 2.76, "B": 2.24, "O": -1.76, "Si": 3.16, "Sr": 2.52}}, "run_times": ["r²SCAN+rVV10 relaxation, perturbation theory with a field and Allen–Feldman sums in our DFT code (97 atoms): 353 s on 16 vCPUs (AMD EPYC)."]}